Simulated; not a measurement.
{"formula": "RbCuZrSe2S", "space_group": "Cmcm", "property": "spin–orbit splittings at the band edges", "method": {"name": "r²SCAN with spin–orbit coupling", "program": "dft", "known_error": "In our tests on 11 semiconductors with no atom heavier than tellurium, r²SCAN's split-off energies were typically 5% under the measured ones (in Carrier and Wei, arXiv:cond-mat/0403409), while its gaps are usually too narrow, and its spin splittings have had only one test against measurement (Sakano et al., arXiv:1205.3005)."}, "notes": ["The bands, and so the gap, were made self-consistent with spin–orbit coupling, with no atom moved.", "The crystal has an inversion, which with time reversal keeps every level twofold, so no band's spins are split.", "The remaining notes are on the crystal's structure and ground state.", "r²SCAN puts Cu's and Ag's filled d levels too high, so such a compound's gap is typically 0.6 to 1.1 eV too narrow, and can close."], "values": {"r²SCAN_gap_without_the_coupling_eV": 0.63, "r²SCAN_gap_with_the_coupling_eV": 0.62, "valence_top_at": "Γ", "conduction_bottom_at": "Γ", "valence_spin_splitting_meV": 0, "valence_spin_splitting_coefficient_α_eV_Å": 0, "conduction_spin_splitting_meV": 0, "conduction_spin_splitting_coefficient_α_eV_Å": 0}, "structure": {"cell": {"a": 3.869, "b": 15.095, "c": 9.983}, "sites": [["Rb", "4c", 0, 0.2635, 0.25], ["Cu", "4c", 0, 0.5325, 0.25], ["Zr", "4a", 0, 0, 0], ["Se", "8f", 0, 0.3783, 0.5502], ["S", "4c", 0, 0.9468, 0.25]], "relaxed_in": "r²SCAN", "starting_structure": "a calculated one from the Open Quantum Materials Database"}, "ground_state": {"method": "r²SCAN", "program": "dft", "energy_above_hull_meV_per_atom": 0, "magnetic_order": "none"}, "notes_on_the_results": {"notes": ["Without the coupling, neither edge is a threefold level that lies clear of the other bands, so no split-off energy is given."]}, "run_times": {"this_property": ["r²SCAN+SOC single point with band energies (12 atoms, 81 k-points, with a search for the band edges over many further k-points): 31 s on 16 vCPUs (Intel Xeon)."]}}